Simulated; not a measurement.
{"formula": "FeCoP2", "space_group": "P2_1/m", "property": "plasma frequency and Fermi velocity", "method": {"name": "r²SCAN", "program": "The DFT code and BoltzTraP2 26.3.1", "known_error": "In our tests on 28 metals, its plasma frequencies missed the measured ones by 13% in the median and were mostly too high, most of all in the magnets Fe and FeSn, at 1.7 and 2.6 times the measured."}, "notes": ["BoltzTraP2 interpolated the bands from 603 irreducible k-points. The sums over the Fermi surface are at 300 K, without spin–orbit coupling. The plasma frequency is Drude's, unscreened. All electrons are taken to have one mean free path λ, which isn't calculated. Correlations that make electrons heavier are left out.", "The remaining notes are on the crystal's structure and ground state.", "r²SCAN puts the magnetic metals Cr, Fe and Co too low in energy beside many of their compounds, so one that has been made can seem unstable, most of all where that element is among its competing phases."], "values": {"plasma_frequency_eV": 3.17, "rms_fermi_velocity_1e5_m_per_s": 4.35, "resistivity_times_mean_free_path_1e-16_ohm_m2": 21.8, "lowest_plasma_frequency_eV": 2.47, "highest_plasma_frequency_eV": 3.99, "resistivity_times_mean_free_path_along_best_axis_1e-16_ohm_m2": 12.4, "resistivity_times_mean_free_path_along_worst_axis_1e-16_ohm_m2": 41.2}, "structure": {"cell": {"a": 4.986, "b": 3.214, "c": 5.582, "beta": 90.13}, "sites": [["Fe", "2e", -0.0018, 0.25, 0.2981], ["Co", "2e", 0.4978, 0.25, 0.2037], ["P", "2e", 0.183, 0.25, 0.924], ["P", "2e", 0.6971, 0.25, 0.5794]], "relaxed_in": "r²SCAN", "starting_structure": "a calculated one from the Open Quantum Materials Database"}, "ground_state": {"method": "r²SCAN", "program": "dft", "energy_above_hull_meV_per_atom": 5, "magnetic_order": "none"}, "notes_on_the_results": {"notes": ["The plasma frequency is 3.99 eV along b, 2.84 at 5° from the normal to the ab plane and 2.47 at 5° from a, with a root mean square of 3.17. On their own k-mesh, these sums have 0.23 states per eV and atom at the Fermi level.", "The resistivity times λ is 12.4 × 10⁻¹⁶ Ω m² along b, 30.6 at 3° from the normal to the ab plane and 41.2 at 3° from a, with a harmonic mean of 21.8."]}, "run_times": {"this_property": ["r²SCAN single point with band energies, 3 runs (8 atoms, 480 k-points): from 7 s (bands at 234 k-points) to 10 s (bands at 320 k-points) on 16 vCPUs (AMD EPYC), summing to 25 s.", "BoltzTraP2, band interpolation and Boltzmann transport, 2 runs (8 atoms): 4 s (3 bands, 234 irreducible k-points) and 5 s (4 bands, 603 irreducible k-points) on 4 vCPUs (AMD EPYC).", "Together these used 7.3 vCPU-minutes."]}}